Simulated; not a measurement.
{"formula": "ErCl3", "space_group": "C2/m", "property": "relaxed structure and ground state", "method": {"name": "vdW-DF3-opt2", "program": "VASP 6.6.1", "in_general": "The crystal is relaxed with density functional theory in VASP, a plane-wave PAW code, using vdW-DF3-opt2, a nonlocal van der Waals functional, with spin. DFT starts from a learned potential's guess (PET-MAD or PET-OMat) where that lies near the starting structure, and from the starting structure too where the guess goes far. A few collinear magnetic orders are tried wherever a moment survives, and the relaxation keeps the starting symmetry unless such an order lowers it. All this is at 0 K, for perfectly ordered crystals, without zero-point energy, spin–orbit coupling or a Hubbard U. VASP gives the energies, forces and stresses, and our own optimiser moves the atoms and the cell, with the stress corrected for the finite cutoff.", "caveats": ["Holding 4f in the core can leave false steps in formation energy against La and Lu, which keep it in the valence. We haven't measured them in vdW-DF3-opt2. A frozen 4f shell overstates the lanthanides' contraction. In our r²SCAN tests against measured cells, insulators' volumes were typically 2% too large with Pr or Nd and 1 to 2% too small with Dy to Tm, against 0.5% too large with Y, La or Lu.", "Our PAW files hold the 4f electrons of Er in the core, as those of a trivalent ion, so its 4f moments and levels are left out unless a method treats that shell by name."]}, "notes": ["Er is calculated as trivalent, with its 4f electrons held in the core, so their moment and levels are left out.", "Holding 4f in the core can leave false steps in formation energy against La and Lu, which keep it in the valence. We haven't measured them in vdW-DF3-opt2. A frozen 4f shell overstates the lanthanides' contraction. In our r²SCAN tests against measured cells, insulators' volumes were typically 2% too large with Pr or Nd and 1 to 2% too small with Dy to Tm, against 0.5% too large with Y, La or Lu."], "values": {"volume_Å3_per_atom": 28.75, "density_g_per_cm3": 3.95, "formation_energy_eV_per_atom": -2.482, "band_gap_eV": 4.55, "least_direct_gap_eV": 4.63, "magnetic_order_without_4f_moments": "none"}, "structure": {"cell": {"a": 6.734, "b": 11.618, "c": 6.293, "beta": 110.9}, "sites": [["Er", "4g", 0, 0.1663, 0], ["Cl", "4i", 0.2233, 0, 0.2536], ["Cl", "8j", 0.2413, 0.1768, 0.7546]], "relaxed_in": "vdW-DF3-opt2", "starting_structure": "a measured one from the Crystallography Open Database", "before_relaxation": {"space_group": "C2/m", "cell": {"a": 6.804, "b": 11.746, "c": 6.319, "beta": 110.85}, "sites": [["Er", "4g", 0, 0.1662, 0], ["Cl", "4i", 0.2199, 0, 0.2475], ["Cl", "8j", 0.2411, 0.1776, 0.7537]]}}, "measured": ["Measured at an unlisted temperature: a = 6.804 Å, b = 11.746 Å, c = 6.319 Å and β = 110.85° (European Physical Journal B, 2000; COD 6000034). The relaxed volume is 2.5% smaller. In the measured cell, the relaxed fractional coordinates put every atom within 0.04 Å of its measured place."], "notes_on_the_results": {"notes": ["Relaxed ErCl₃: space group C2/m, 8 atoms in the primitive cell, 28.75 Å³ per atom, 3.95 g/cm³", "Neighbours: Er has 6 Cl at 2.61 Å [ErCl₆ octahedron, angles 84 to 93°]. Cl1 has 2 Er at 2.61 Å (95° apart). Cl2 has 2 Er at 2.61 Å (96° apart). The shortest Er–Er distance is 3.86 Å.", "The strongest bonds, judged by their lengths, form layers, and the shortest contact between those is Cl–Cl at 3.66 Å.", "DFT ends in this structure both from the starting structure and from a learned potential's guess.", "Formation energy: −2.482 eV per atom, from hcp Er (space group P6_3/mmc) and Cl₂ molecules.", "Magnetism: no moments survive from a start with parallel spins. Er's 4f moment is left out, since its 4f electrons are held in the core.", "Band gap (vdW-DF3-opt2): 4.55 eV, indirect, from Γ to the zone-boundary point k = (0, 1, 0). The least direct gap is 4.63 eV, at the zone-boundary point k = (0, 1, 0). Here k is in the reciprocal axes of the conventional cell."]}, "run_times": {"this_calculation": ["VASP, vdW-DF3-opt2 single point, 2 runs (8 atoms, 3×3×3 k-mesh, spin-polarised, light settings): 40 to 52 s each on 16 vCPUs.", "The learned potential PET-OMat, finite-difference Hessian to precondition DFT's relaxation, 4 runs (8 atoms): 7 to 12 s each on 4 vCPUs (AMD EPYC), summing to 36 s.", "VASP, vdW-DF3-opt2 relaxation, 4 runs (8 atoms): from 87 s (20 k-points, 3 steps) to 5.7 min (3×3×3 k-mesh, 9 steps) on 16 vCPUs, summing to 11 min.", "VASP, vdW-DF3-opt2 single point with band energies (8 atoms, 36 k-points, bands at 108 k-points): 81 s on 16 vCPUs (AMD EPYC).", "Together these used 3.9 vCPU-hours."]}}